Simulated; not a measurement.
{"formula": "Y4C5", "space_group": "Pbam", "property": "Raman spectrum", "method": {"name": "harmonic modes at Γ, from force constants by perturbation theory in r²SCAN", "program": "The DFT code, with our own scripts for the modes and their symmetries", "known_error": "In our tests on 8 metals, half of 23 measured Raman lines were met within 2.1%, but three were 13 to 15% off; none of those crystals had an imaginary mode at Γ."}, "notes": ["Only a few kinds of bond are examined in naming a mode's motion, so it may also stretch others.", "The lines' areas aren't calculated.", "A negative frequency is an imaginary one.", "The k-points can move a metal's low modes far: in our tests a denser mesh raised one by half in one metal, and made a large imaginary one real in another.", "Wavevectors q are in the reciprocal axes of the conventional cell."], "caution": "Some of these results are doubtful; see the notes after them.", "values": {"lines_allowed_by_symmetry": 24, "strongest_line_cm-1": null, "strongest_line_percent_of_area": null, "strongest_line_efficiency_1e-9_per_cm_per_sr": null, "total_efficiency_1e-9_per_cm_per_sr": null, "lines": [{"frequency_cm-1": -118, "symmetry": "B1g", "kinetic_energy_and_motion": "C 87%; turns C₂ groups"}, {"frequency_cm-1": 89, "symmetry": "Ag", "kinetic_energy_and_motion": "Y 87%"}, {"frequency_cm-1": 99, "symmetry": "B2g", "kinetic_energy_and_motion": "Y 84%, C 16%"}, {"frequency_cm-1": 132, "symmetry": "B3g", "kinetic_energy_and_motion": "Y 100%"}, {"frequency_cm-1": 136, "symmetry": "B2g", "kinetic_energy_and_motion": "Y 99%"}, {"frequency_cm-1": 148, "symmetry": "B1g", "kinetic_energy_and_motion": "Y 95%"}, {"frequency_cm-1": 151, "symmetry": "Ag", "kinetic_energy_and_motion": "Y 95%"}, {"frequency_cm-1": 163, "symmetry": "B3g", "kinetic_energy_and_motion": "Y 99%"}, {"frequency_cm-1": 177, "symmetry": "B1g", "kinetic_energy_and_motion": "Y 96%"}, {"frequency_cm-1": 180, "symmetry": "Ag", "kinetic_energy_and_motion": "Y 89%"}, {"frequency_cm-1": 203, "symmetry": "B1g", "kinetic_energy_and_motion": "Y 91%"}, {"frequency_cm-1": 214, "symmetry": "B1g", "kinetic_energy_and_motion": "Y 98%"}, {"frequency_cm-1": 221, "symmetry": "Ag", "kinetic_energy_and_motion": "Y 96%"}, {"frequency_cm-1": 302, "symmetry": "Ag", "kinetic_energy_and_motion": "C 87%; shifts C₂ groups"}, {"frequency_cm-1": 316, "symmetry": "B3g", "kinetic_energy_and_motion": "C 100%; shifts C₂ groups"}, {"frequency_cm-1": 339, "symmetry": "B2g", "kinetic_energy_and_motion": "C 85%, Y 15%; shifts C₂ groups"}, {"frequency_cm-1": 361, "symmetry": "Ag", "kinetic_energy_and_motion": "C 85%; shifts C₂ groups"}, {"frequency_cm-1": 381, "symmetry": "B1g", "kinetic_energy_and_motion": "C 95%; shifts C₂ groups"}, {"frequency_cm-1": 474, "symmetry": "Ag", "kinetic_energy_and_motion": "C 95%; turns C₂ groups"}, {"frequency_cm-1": 488, "symmetry": "B3g", "kinetic_energy_and_motion": "C 99%; turns C₂ groups"}, {"frequency_cm-1": 492, "symmetry": "B1g", "kinetic_energy_and_motion": "C 99%; shifts C₂ groups"}, {"frequency_cm-1": 495, "symmetry": "B2g", "kinetic_energy_and_motion": "C 97%; turns C₂ groups"}, {"frequency_cm-1": 1389, "symmetry": "B1g", "kinetic_energy_and_motion": "C 100%; stretches C–C"}, {"frequency_cm-1": 1475, "symmetry": "Ag", "kinetic_energy_and_motion": "C 100%; stretches C–C"}], "optical_modes_by_where_symmetry_allows_them": {"Raman": "8Ag + 8B1g + 4B2g + 4B3g", "infrared": "4B1u + 9B2u + 9B3u", "neither Raman nor infrared": "5Au"}}, "structure": {"cell": {"a": 6.592, "b": 11.963, "c": 3.673}, "sites": [["Y", "4g", 0.1067, 0.1957, 0], ["Y", "4h", 0.2434, 0.9574, 0.5], ["C", "2a", 0, 0, 0], ["C", "4h", 0.0992, 0.656, 0.5], ["C", "4h", 0.1387, 0.7645, 0.5]], "relaxed_in": "r²SCAN", "starting_structure": "a calculated one from the Materials Project"}, "ground_state": {"method": "r²SCAN", "program": "dft", "energy_above_hull_meV_per_atom": 0, "magnetic_order": "none"}, "notes_on_the_results": {"notes": ["In frozen waves, with the same functional and other k-points, the mode nearest to the one at 118i cm⁻¹ lies at 96i, so that frequency is doubtful.", "In r²SCAN the crystal has no gap, so any laser would be in resonance.", "An imaginary frequency means that in r²SCAN the crystal would distort along that vibration. Moving the atoms along the vibration at 153i cm⁻¹ would lower the space group to Pmc2_1.", "An imaginary mode, B2u at 153i cm⁻¹, isn't Raman-active, and so isn't among the lines.", "Its harmonic spectrum, by frozen waves, has a mode of 145i cm⁻¹ at q = (0, 1/2, 0), so the crystal may distort at 0 K, and all of this is for the undistorted structure."]}, "run_times": {"this_property": ["r²SCAN DFPT Γ-point phonons with their ground state (18 atoms, 300 k-points): 25 min on 16 vCPUs (AMD EPYC)."]}}